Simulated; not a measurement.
{"formula": "V3Ni2N", "space_group": "P4_132", "property": "orbital make-up of the electronic states", "method": {"name": "r²SCAN, with Löwdin's projections of the states", "program": "our DFT code", "known_error": "In our tests on 61 crystals, our DFT code and VASP agreed within 0.05 eV on a centre and 1 point on a share nine times in ten, but another choice of orbitals often changes a share by 10 to 60% of itself, and typically moves a centre by 0.1 eV, or by 0.3 for an early metal's d and 0.7 for a metal's p."}, "notes": ["Our DFT code projects the states on free atoms' orbitals, made orthogonal by Löwdin's method, and our own script averages over energy, so counts and shares are approximate.", "A shell's centre is the mean energy of the middle 80% of its filled states, over all its element's atoms, and its marks are the means around their 10% and 90% points. Its count includes its share of the bonds, so a formally empty shell has one too.", "What a shell has below the lowest energy that is counted, as in the 2s bands of N, O and F, is left out, so its count can be short.", "Energies are from the Fermi level, and states are counted down to −12 eV. A shell may have gaps between its marks, so its centre is a mean and needn't be a level. Weight in a distant band can pull a mark far out, and the centre too.", "Densities of states are of both spins, and are converged to about 5%, except beside narrow peaks and in dips. Those at the Fermi level are averaged over about 0.1 eV, so beside a steep edge they take in its tail.", "The rest of the states lies in shells that aren't named, such as most elements' outer s, or in no orbital, as between the atoms. Most metals' empty p shells aren't projected on, so their neighbours' counts and shares take in part of that weight."], "caution": "The crystal's structure or ground state is in some doubt; see the notes after the results.", "structure": {"cell": {"a": 6.358}, "sites": [["V", "12d", 0.125, 0.2051, 0.4551], ["Ni", "8c", 0.0694, 0.0694, 0.0694], ["N", "4a", 0.375, 0.375, 0.375]], "relaxed_in": "r²SCAN", "starting_structure": "a calculated one from the Alexandria database"}, "values": {"filled_shells": {"V 3d": {"electrons_per_atom": 3.8, "centre_eV": -2.14, "lower_mark_eV": -5.6, "upper_mark_eV": -0.3}, "Ni 3d": {"electrons_per_atom": 8.8, "centre_eV": -2.2, "lower_mark_eV": -3.5, "upper_mark_eV": -0.6}, "N 2p": {"electrons_per_atom": 4.1, "centre_eV": -5.94, "lower_mark_eV": -7.2, "upper_mark_eV": -3.7}}, "states_at_the_fermi_level_per_eV_per_atom": 0.94, "mean_states_per_eV_per_atom_in_ranges_from_the_fermi_level": {"−1.5 to 0 eV": 1.23, "−0.3 to 0 eV": 1.12, "0 to 0.3 eV": 0.87, "0 to 1.5 eV": 0.8}, "shares_at_the_fermi_level_percent": {"V 3d": 61, "Ni 3d": 31, "N 2p": 1, "the rest": 6}, "states_at_the_fermi_level_per_eV_per_atom_of_its_element": {"V 3d": 1.15, "Ni 3d": 0.89, "N 2p": 0.071}}, "ground_state": {"method": "r²SCAN", "program": "our DFT code", "energy_above_hull_meV_per_atom": 53, "magnetic_order": "antiferromagnetic", "kind_of_order_is_decided_in_this_method": false}, "notes_on_the_results": {"notes": ["Within 1.5 eV of the Fermi level the density of states, per eV and atom and averaged over about 0.1 eV, is highest (1.60) at −0.85 eV. Within 1.5 eV of the Fermi level it is lowest (0.39) at +0.85 eV.", "The remaining notes are on the crystal's structure and ground state.", "The magnetic order is undecided, since the lowest states are too close to rank with confidence. DFT often gives a metal weak moments that the real one lacks, so this one's may not be real."]}, "run_times": {"this_property": ["Our DFT code, r²SCAN single point with density of states (24 atoms, 6×6×6 k-mesh, 11×11×11 k-mesh for the density of states, spin-polarised): 8.8 min on 16 vCPUs (Intel Xeon)."]}}